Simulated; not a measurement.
{"formula": "CuHg2GaSe4", "space_group": "I-42m", "property": "Raman spectrum", "method": {"name": "harmonic modes at Γ, from force constants by displacements in r²SCAN+rVV10", "program": "The DFT code, with our own scripts for the modes and their symmetries", "known_error": "In our tests on 8 metals, half of 23 measured Raman lines were met within 2.1%, but three were 13 to 15% off."}, "notes": ["Only a few kinds of bond are examined in naming a mode's motion, so it may also stretch others.", "The lines' areas aren't calculated.", "The k-points can move a metal's low modes far: in our tests a denser mesh raised one by half in one metal, and made a large imaginary one real in another.", "The values leave out spin–orbit coupling.", "The remaining notes are on the crystal's structure and ground state.", "r²SCAN+rVV10 puts Cu's and Ag's filled d levels too high, so such a compound's gap is typically 0.6 to 1.1 eV too narrow, and can close."], "caution": "Some of these results are doubtful; see the notes after them.", "structure": {"cell": {"a": 5.789, "c": 11.952}, "sites": [["Cu", "2a", 0, 0, 0], ["Hg", "4d", 0, 0.5, 0.25], ["Ga", "2b", 0, 0, 0.5], ["Se", "8i", 0.2486, 0.2486, 0.1085]], "relaxed_in": "r²SCAN+rVV10", "starting_structure": "a calculated one, made by putting other elements into a structure from the Materials Project or the Crystallography Open Database and relaxing it with the learned potential PET-OMat"}, "values": {"lines_allowed_by_symmetry": 14, "strongest_line_cm-1": null, "strongest_line_percent_of_area": null, "strongest_line_efficiency_1e-9_per_cm_per_sr": null, "total_efficiency_1e-9_per_cm_per_sr": null, "lines": [{"frequency_cm-1": 29, "symmetry": "E", "kinetic_energy_and_motion": "Hg 41%, Se 30%, Cu 19%"}, {"frequency_cm-1": 34, "symmetry": "B1", "kinetic_energy_and_motion": "Hg 86%"}, {"frequency_cm-1": 45, "symmetry": "E", "kinetic_energy_and_motion": "Hg 77%"}, {"frequency_cm-1": 78, "symmetry": "B2", "kinetic_energy_and_motion": "Cu 47%, Se 29%, Ga 23%"}, {"frequency_cm-1": 127, "symmetry": "E", "kinetic_energy_and_motion": "Cu 47%, Se 28%, Hg 18%"}, {"frequency_cm-1": 129, "symmetry": "B2", "kinetic_energy_and_motion": "Hg 51%, Se 30%"}, {"frequency_cm-1": 155, "symmetry": "E", "kinetic_energy_and_motion": "Se 76%"}, {"frequency_cm-1": 176, "symmetry": "B2", "kinetic_energy_and_motion": "Se 55%, Cu 38%; stretches Cu–Se"}, {"frequency_cm-1": 176, "symmetry": "A1", "kinetic_energy_and_motion": "Se 100%"}, {"frequency_cm-1": 185, "symmetry": "E", "kinetic_energy_and_motion": "Se 71%, Cu 25%; stretches Cu–Se"}, {"frequency_cm-1": 190, "symmetry": "A1", "kinetic_energy_and_motion": "Se 100%"}, {"frequency_cm-1": 201, "symmetry": "B1", "kinetic_energy_and_motion": "Se 86%"}, {"frequency_cm-1": 223, "symmetry": "B2", "kinetic_energy_and_motion": "Ga 51%, Se 48%; stretches Ga–Se"}, {"frequency_cm-1": 230, "symmetry": "E", "kinetic_energy_and_motion": "Ga 56%, Se 43%; stretches Ga–Se"}], "optical_modes_by_where_symmetry_allows_them": {"Raman": "2A1 + 2B1", "Raman and infrared": "4B2 + 6E", "neither Raman nor infrared": "A2"}}, "ground_state": {"method": "r²SCAN+rVV10", "program": "dft", "energy_above_hull_meV_per_atom": 24, "magnetic_order": "none"}, "notes_on_the_results": {"notes": ["In r²SCAN+rVV10 the crystal has no gap, so any laser would be in resonance.", "A separate calculation of its harmonic spectrum, by frozen waves, found no imaginary mode at its own wavevectors."]}, "run_times": {"this_property": ["r²SCAN+rVV10 finite-difference Γ-point phonons with their ground state (8 atoms, 432 k-points): 3.7 min on 16 vCPUs (AMD EPYC)."]}}